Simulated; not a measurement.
{"material": "amorphous Si₅₆Al₃₆Ba₈ oxynitride with 7% N", "family": "silicate glasses and oxynitrides", "design": {"base": "Si", "second": "Al", "second_percent": 36, "third": "Ba", "third_percent": 8, "fourth": null, "fourth_percent": 0, "nitrogen": 7}, "nominal_atomic_percent": {"Al": 13.43, "Ba": 2.98, "N": 4.39, "O": 58.31, "Si": 20.89}, "method": "The learned potential PET-MAD-S 1.6 cooled 6 melts of about 100 atoms (starting temperature 4000 to 4400 K) at 88 to 97 K/ps, with its pressure corrected to DFT's, to 45% of their starting temperature, and then to 300 K in a few ps. r²SCAN+rVV10 then relaxed each glass's atoms and volume at 0 K. Springs kept the hot anions from pairing. So fast a quench leaves more disorder than a real glass has, and the composition may really crystallise or unmix. VASP then calculated the cells in r²SCAN+rVV10 at one k-point, without spin. A cell counts as relaxed if no force is over 0.15 eV/Å. A learned potential proposes how the ions follow a strain or a field, and directions in which it slides are pinned. That can leave one cell's modulus a fifth too high. The moduli are Voigt's averages, an upper bound. Neighbours are counted within 1.32 times the cation's usual distance to its three nearest anions, and their means are over the cations. The mean bond length averages each kind of bond's median. The formation energy is from the elements' crystals and molecules, whose runs had their own cutoff and k-meshes, with no correction. The electrons' responses are plain r²SCAN's. The spectrum is of independent electrons on a finer mesh, with the empty bands raised by HSE06's shift. Tauc's line is fitted where α is 30,000 to 200,000 per cm, and no gap is given where it ends well below the cells' lowest transitions. The index is at 633 nm, from ε∞ in a finite field, with that spectrum's dispersion.", "check_against_measurements": {"summary": "Against measurements on dense films and bulk glasses of oxides and oxynitrides, this method's mean error, and its root-mean-square error in a change, were: density 1% low and 5% (45 cases); Young's modulus 18% low and 21% (29 cases); index 1% high and 3% (34 cases); dielectric constant κ 3% low and 37% (76 cases); Tauc gap 13% low and 23% (31 cases, and 1 with no value). Over amorphous materials of all sorts, they were 1% high and 2% for 50 bond lengths, and 1% high and 13% for 53 coordination numbers. No formation energy or thermal conductivity was compared.", "properties": {"density": {"bar": "met", "least_change_taken_as_resolved": "12%"}, "Young's modulus": {"bar": "missed, with an error in a change of 21% (23% among films), against a bar of 11% and 64% for predicting no change", "least_change_taken_as_resolved": "26%"}, "refractive index": {"bar": "missed, with an error in a change of 4.1% among films, against a bar of 3.5% and 19% for predicting no change", "least_change_taken_as_resolved": "7%"}, "dielectric constant κ": {"bar": "missed, with an error in a change of 37% (45% among films), against a bar of 15% and 90% for predicting no change", "least_change_taken_as_resolved": "45%"}, "Tauc gap": {"bar": "missed, with an error in a change of 23%, against a bar of 9% and 39% for predicting no change", "least_change_taken_as_resolved": "26%"}, "mean bond length": {"bar": "missed, with an error in a change of 2.7% among films, against a bar of 2% and 22% for predicting no change", "least_change_taken_as_resolved": "4%"}, "mean coordination number": {"bar": "missed, with an error in a change of 13% (15% among films), against a bar of 10% and 69% for predicting no change", "least_change_taken_as_resolved": "17%"}}}, "density_g_per_cm3": {"mean": 2.799, "standard_error": 0.073, "cells": 6}, "youngs_modulus_gpa": {"mean": 83.141, "standard_error": 4.691, "cells": 6}, "refractive_index": {"mean": 1.566, "standard_error": 0.018, "cells": 4}, "static_dielectric_constant": {"mean": 6.107, "standard_error": 0.307, "cells": 4}, "tauc_gap_ev": {"mean": 6.019, "standard_error": 0.131, "cells": 4}, "mean_coordination": {"mean": 4.338, "standard_error": 0.021, "cells": 6}, "mean_bond_length_angstrom": {"mean": 1.854, "standard_error": 0.008, "cells": 6}, "formation_energy_ev_per_atom": {"mean": -2.924, "standard_error": 0.012, "cells": 6}, "reuss_lower_bound_on_youngs_modulus_gpa": 75.094, "neighbours": {"Al": {"N": {"number": 0.346, "median_distance_angstrom": 1.844}, "O": {"number": 3.852, "median_distance_angstrom": 1.775}}, "Ba": {"N": {"number": 0.5, "median_distance_angstrom": 2.952}, "O": {"number": 6.889, "median_distance_angstrom": 2.872}}, "N": {"Al": {"number": 1.037, "median_distance_angstrom": 1.844}, "Ba": {"number": 0.333, "median_distance_angstrom": 2.952}, "Si": {"number": 2.0, "median_distance_angstrom": 1.706}}, "O": {"Al": {"number": 0.889, "median_distance_angstrom": 1.775}, "Ba": {"number": 0.353, "median_distance_angstrom": 2.872}, "Si": {"number": 1.279, "median_distance_angstrom": 1.625}}, "Si": {"N": {"number": 0.429, "median_distance_angstrom": 1.706}, "O": {"number": 3.563, "median_distance_angstrom": 1.625}}}, "spectrum": {"note": "Near and below the gap it includes the defect states that so fast a quench leaves.", "photon_energy_ev": [5.0, 5.5, 6.0, 6.5, 7.0, 7.5, 8.0, 8.5, 9.0], "epsilon_2": [0.002, 0.012, 0.039, 0.091, 0.19, 0.32, 0.541, 0.866, 1.16]}, "notes_on_the_results": {"remarks": ["HSE06's highest filled and lowest empty levels at Γ, which may be a defect's, lie 4.32, 4.81, 4.75, 4.49 eV apart in the cells. It puts the six levels on each side of the gap 1.03 eV further apart, on average, than r²SCAN does.", "Tauc's line is fitted to the cells' mean r²SCAN spectrum of independent electrons, raised by that much, where α is 30,000 to 200,000 cm⁻¹. α first reaches 10,000 cm⁻¹ at 6.25 eV and 100,000 cm⁻¹ at 7.85 eV.", "The cells' own indices are 1.576, 1.590, 1.585, 1.511, and those cells' mean density is 2.742 g/cm³."]}, "run_times": ["melt and quench on the learned potential PET-MAD-S 1.6 (with VASP's single points, to correct its pressure), 6 runs (99 to 102 atoms): 7,071 to 8,242 s each on 4 vCPUs (AMD EPYC).", "r²SCAN+rVV10 relaxation in VASP, 6 runs (99 to 102 atoms): 529 to 771 s each on 16 vCPUs (AMD EPYC, Intel Xeon).", "r²SCAN response to a field in VASP, 4 runs (99 to 102 atoms): 1,437 to 3,379 s each on 16 vCPUs (AMD EPYC).", "r²SCAN+rVV10 force constants in VASP, 4 runs (99 to 102 atoms): 777 to 929 s each on 16 vCPUs (AMD EPYC).", "r²SCAN+rVV10 elastic constants in VASP, 6 runs (99 to 102 atoms): 677 to 1,478 s each on 16 vCPUs (AMD EPYC, Intel Xeon).", "HSE06 levels in VASP, 4 runs (99 to 102 atoms): 150 to 272 s each on 16 vCPUs (AMD EPYC, Intel Xeon).", "r²SCAN optical spectrum in VASP, 4 runs (99 to 102 atoms): 458 to 733 s each on 16 vCPUs (AMD EPYC, Intel Xeon)."]}